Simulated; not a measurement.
{"formula": "AgGaTe2", "space_group": "P-4m2", "property": "spin–orbit splittings at the band edges", "method": {"name": "r²SCAN with spin–orbit coupling", "program": "dft", "known_error": "In our tests on 11 semiconductors with no atom heavier than tellurium, r²SCAN's split-off energies were typically 5% under the measured ones (in Carrier and Wei, arXiv:cond-mat/0403409), while its gaps are usually too narrow, and its spin splittings have had only one test against measurement (Sakano et al., arXiv:1205.3005)."}, "notes": ["The bands, and so the gap, were made self-consistent with spin–orbit coupling, with no atom moved.", "The remaining notes are on the crystal's structure and ground state.", "r²SCAN+rVV10 puts Cu's and Ag's filled d levels too high, so such a compound's gap is typically 0.6 to 1.1 eV too narrow, and can close."], "values": {"r²SCAN_gap_without_the_coupling_eV": 0.12, "r²SCAN_gap_with_the_coupling_eV": 0.0}, "measured": ["Measured on AgGaTe2 (I-42d): band gap 1.36 eV.", "Measured on AgGaTe2 (I-42d): band gap 1.32 eV.", "Measured on AgGaTe2 (chalcopyrite, I-42d): band gap 1.35 eV."], "structure": {"cell": {"a": 4.306, "c": 6.51}, "sites": [["Ag", "1a", 0, 0, 0], ["Ga", "1c", 0.5, 0.5, 0.5], ["Te", "2g", 0, 0.5, 0.262]], "relaxed_in": "r²SCAN+rVV10", "starting_structure": "a calculated one from the Materials Project"}, "ground_state": {"method": "r²SCAN+rVV10", "program": "dft", "energy_above_hull_meV_per_atom": 32, "magnetic_order": "none"}, "notes_on_the_results": {"notes": ["With the coupling any gap is under 0.05 eV in this functional, so there are no band edges to tell of.", "HSE06 with the coupling keeps a gap, of 0.31 eV.", "The remaining notes are on the crystal's structure and ground state.", "The crystal lies 32 meV per atom above another structure of this formula, a measured one (COD 1509354) in space group I-42d."]}, "run_times": {"this_property": ["r²SCAN single point, 2 runs (4 atoms): 5 s (72 k-points) and 10 s (288 k-points) on 4 vCPUs (AMD EPYC).", "r²SCAN single point with band energies, 3 runs (4 atoms, 245 k-points): from 5 s (bands at 3 k-points) to 17 s (bands at 123 k-points) on 4 vCPUs (AMD EPYC), summing to 30 s.", "r²SCAN+SOC single point with band energies (4 atoms, 128 k-points, with a search for the band edges over many further k-points): 31 s on 16 vCPUs (AMD EPYC).", "Together these used 11 vCPU-minutes."]}}